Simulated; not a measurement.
{"formula": "SrAu4Sn12", "space_group": "Im-3", "property": "Mössbauer parameters", "of": {"nucleus": "119Sn"}, "method": {"name": "r²SCAN", "program": "dft", "known_error": "In our tests its isomer shifts missed 27 measured ones by 0.12 mm/s on average, and its splittings were typically a quarter off, and too large for tin(II)."}, "notes": ["The parameters are for atoms at rest. Velocities are for the γ ray of 23.87 keV. The splitting has the sign of eQVzz, for the excited level's tabulated quadrupole moment Q of −132 mb (Stone, IAEA, INDC(NDS)-0833, 2021).", "The isomer shift is against CaSnO₃ or SnO₂, from the density at the nucleus by a straight line that is fitted to the measured shifts of 27 sites. How well it ranks similar crystals hasn't been tested.", "Spin–orbit coupling is left out, which can move the gradients at and beside Au and Sn. In our tests it moved some heavy elements' by next to nothing, and Bi's in Bi₂Se₃ by over half.", "The remaining notes are on the crystal's structure and ground state.", "r²SCAN puts grey tin, the reference for Sn, about 0.1 eV per atom too far below white tin, the metal (against the real difference in Mehl et al., arXiv:2010.07168). So a metal's formation energy can be about 0.1 eV too high for each Sn atom, as our fit to measured intermetallics also finds, with a wide scatter. That changes its energy above the hull only where elemental Sn is a competing phase."], "values": {"sites": {"Sn": {"isomer_shift_mm_per_s": 2.22, "quadrupole_splitting_mm_per_s": 0.57, "Vzz_1e21_V_per_m2": -6.45, "asymmetry": 0.67, "Vzz_axis": "towards a neighbouring Sn"}}}, "structure": {"cell": {"a": 9.643}, "sites": [["Sr", "2a", 0, 0, 0], ["Au", "8c", 0.25, 0.25, 0.25], ["Sn", "24g", 0, 0.1546, 0.3499]], "relaxed_in": "r²SCAN", "starting_structure": "a calculated one from the Alexandria database"}, "ground_state": {"method": "r²SCAN", "program": "dft", "energy_above_hull_meV_per_atom": 15, "magnetic_order": "none"}, "notes_on_the_results": {"notes": ["By Löwdin's projections, Sn's valence shell holds 1.54 s and 2.63 p electrons, of which the p orbital along the axis of Vzz holds 0.91 electrons, and the two across it 0.86 each on average. These counts move charge from anions to cations, so they compare only between sites with like neighbours, and to about 0.03 electron. In our tests an imbalance of under 0.2 electron followed the gradient poorly. In a few test crystals an s electron was worth about +3.6 mm/s of shift, and a p electron −0.4."]}, "run_times": {"this_property": ["r²SCAN single point with electric field gradients (17 atoms, 8×8×8 k-mesh): 13 s on 16 vCPUs (AMD EPYC).", "r²SCAN single point with electric field gradients (17 atoms, 6×6×6 k-mesh): 18 s on 4 vCPUs (AMD EPYC).", "r²SCAN single point (17 atoms, 6×6×6 k-mesh): 54 s on 4 vCPUs (Intel Xeon).", "Together these used 8.3 vCPU-minutes."]}}